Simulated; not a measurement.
{"formula": "SrTe2O6", "space_group": "P312", "property": "elastic stiffness", "method": {"name": "r²SCAN, from the stresses under small strains with the atoms relaxed, at 0 K", "program": "dft", "known_error": "In our tests of r²SCAN on semiconductors and insulators without moments, the bulk modulus was typically 6% from the measured one (167 crystals), and the shear modulus 4%, mostly too high (57)."}, "notes": ["The values leave out spin–orbit coupling.", "The remaining notes are on the crystal's structure and ground state.", "The gap in r²SCAN is typically 20 to 30% too narrow, by our tests."], "caution": "Some of these results are doubtful; see the notes after them.", "values": {"bulk_modulus_GPa": null, "shear_modulus_GPa": null, "young_modulus_GPa": null, "poisson_ratio": null, "elastically_stable": null, "elastic_constants_GPa": null, "density_g_per_cm3": 5.25}, "structure": {"cell": {"a": 5.53, "c": 5.237}, "sites": [["Sr", "1a", 0, 0, 0], ["Te", "1d", "1/3", "2/3", 0.5], ["Te", "1f", "2/3", "1/3", 0.5], ["O", "6l", 0.0334, 0.3884, 0.7085]], "relaxed_in": "r²SCAN", "starting_structure": "a calculated one from the Open Quantum Materials Database"}, "ground_state": {"method": "r²SCAN", "program": "dft", "energy_above_hull_meV_per_atom": 119, "magnetic_order": "none"}, "notes_on_the_results": {"notes": ["Two cells with opposite strains lie on average 0.08 meV per atom lower than they would if their stress were linear in the strain, so the stresses give no reliable elastic constants. That happens where the structure is a shallow saddle at 0 K, so that a small strain of either sign tips its atoms off their places.", "A linear fit to the stresses all the same gives, in GPa, C₁₁ = 55.1, C₁₂ = 229, C₁₃ = 49.6, C₃₃ = 84.7, C₄₄ = 29.1, C₁₅ = 25.4 (atoms relaxed under strains of about 1%, x along a and y in the plane of a and b). By those the crystal would be mechanically unstable, but such a fit can't show that it is. These numbers may be far off, and don't count as results.", "The remaining notes are on the crystal's structure and ground state.", "Another structure of this formula, one built by analogy with a form of BaTe₂O₆, in space group Cmcm, lies 58 meV per atom below the crystal."]}, "run_times": {"this_property": ["r²SCAN relaxation in a fixed cell for the elastic constants, 4 runs (9 atoms, 150 k-points): from 20 s (10 steps) to 22 s (9 steps) on 16 vCPUs (AMD EPYC), summing to 83 s.", "r²SCAN relaxation in a fixed cell for the elastic constants (9 atoms, 150 k-points, 1 step): 12 s on 4 vCPUs (AMD EPYC).", "Together these used 23 vCPU-minutes."]}}